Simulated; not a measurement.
{"formula": "YPtGe", "space_group": "Pnma", "property": "surface energy and work function", "of": {"face": "(1 0 0)", "terminations": ["2 Y, with Ge at 1.34 Å beneath it as cut", "Ge, with Pt at 0.10 Å beneath it as cut"]}, "method": {"name": "r²SCAN on a slab", "program": "dft", "known_error": "In our r²SCAN tests, work functions were 0.2 eV too low on average and up to 0.7 (37 faces of 16 crystals), and five elements' mean surface energies within 21% of measurement; compounds' are untested."}, "notes": ["The surface stress is rough: in our test on one face of a metal, it went from 0.8 to 1.9 N/m with the mesh and the thickness.", "The cut breaks 18.2 Y–Ge (3.01 to 3.20 Å), 18.2 Y–Pt (3.01 to 3.22 Å), 6.1 Pt–Ge (2.77 Å) and 6.1 Y–Y (3.59 Å) bonds per nm², for the two new faces together.", "The slab's two sides differ, so its energy and stress are their means, and any pair of numbers is in the order of the terminations.", "The slab is bare and stoichiometric. A learned potential (PET-OMat) chose its cut and starting positions, from which r²SCAN relaxed it, with its middle held. A reconstruction may have been missed, and no other thickness was tried.", "The values leave out spin–orbit coupling."], "structure": {"cell": {"a": 7.041, "b": 4.354, "c": 7.584}, "sites": [["Y", "4c", 0.0029, 0.25, 0.2045], ["Pt", "4c", 0.2961, 0.25, 0.9164], ["Ge", "4c", 0.1898, 0.25, 0.5889]], "relaxed_in": "r²SCAN", "starting_structure": "a calculated one from the Materials Project", "slab": {"atoms": 24, "thickness_A": 14.1, "surface_cell": {"a": 4.35, "b": 7.58, "gamma": 90.0}}}, "values": {"mean_surface_energy_J_per_m2": 1.6, "work_function_eV": [3.23, 4.86], "mean_tensile_surface_stress_averaged_over_directions_N_per_m": 1.2, "outer_atoms_move_out_from_slab_middle_A": [{"Y": -0.16}, {"Ge": 0.01}]}, "ground_state": {"method": "r²SCAN", "program": "dft", "energy_above_hull_meV_per_atom": 0, "magnetic_order": "none"}, "notes_on_the_results": {"notes": ["Another cut of this face gives 1.53 J/m².", "Another cut of this face gives 1.54 J/m²."]}, "run_times": {"this_property": ["The learned potential PET-OMat, first guess at the structure, which DFT may not use (12 atoms): 9 s on 4 vCPUs (AMD EPYC).", "The learned potential PET-OMat, screening and relaxations of candidate slabs, 3 runs (at most 112 atoms): from 41 s (1 face) to 4.7 min (14 faces) on 16 vCPUs (AMD EPYC), summing to 6.1 min.", "r²SCAN relaxation in a fixed cell, 5 runs (cell with vacuum): from 34 s (24 atoms, 36 k-points, 6 steps) to 71 s (48 atoms, 27 k-points, 5 steps) on 16 vCPUs (AMD EPYC), summing to 4.0 min.", "r²SCAN single point, 9 runs: from 18 s (12 atoms, 936 k-points) to 92 s (48 atoms, 52 k-points, cell with vacuum) on 16 vCPUs (AMD EPYC), summing to 6.2 min.", "Together these used 4.4 vCPU-hours.", "These runs were for 5 cuts of its faces together."]}}